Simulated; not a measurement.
{"material": "amorphous As₃₇Ga₂₃S₄₀", "nominal_atomic_percent": {"As": 37.0, "Ga": 23.0, "S": 40.0}, "how_its_cells_were_made": "A learned potential (a NEP) cooled 6 melts of about 100 atoms (starting temperature 1200 K) at 0.7 K/ps, under 0.3 GPa, and another, PET-MAD, annealed them. VASP, in r²SCAN+rVV10 without spin, then relaxed each glass's atoms and volume at 0 K. The melts were cooled under a load, which was chosen to bring six trial glasses near their measured densities. So fast a quench leaves more disorder than a real glass has, and the composition may really crystallise or unmix.", "cell": "Number 2 of 6. One cell's values scatter about the glass's.", "atoms_in_the_cell": {"As": 37, "Ga": 23, "S": 40}, "structure": {"method": "A learned potential's quench, last relaxed in r²SCAN+rVV10 by our DFT code.", "cubic_cell_side_angstrom": 13.419, "positions_angstrom": {"As": [[3.25, 9.81, 7.21], [4.58, 7.75, 6.67], [5.0, 12.02, 0.79], [2.77, 1.42, 2.95], [3.27, 6.38, 5.03], [10.71, 10.9, 1.83], [1.8, 2.18, 5.58], [0.01, 2.1, 7.39], [6.66, 3.71, 12.02], [1.3, 0.04, 7.93], [1.88, 12.62, 2.21], [7.34, 3.38, 4.87], [8.42, 10.79, 0.95], [2.86, 2.45, 9.31], [4.85, 1.27, 10.18], [4.3, 3.44, 12.98], [10.8, 2.11, 8.81], [11.24, 1.46, 6.42], [1.6, 8.39, 8.32], [11.08, 0.59, 12.14], [3.54, 3.32, 7.03], [2.03, 10.2, 5.1], [8.33, 8.37, 0.22], [3.06, 4.39, 10.94], [1.38, 7.9, 4.72], [11.42, 12.19, 8.56], [2.91, 13.28, 0.04], [2.04, 5.26, 6.92], [3.29, 6.62, 8.54], [13.05, 10.27, 5.76], [12.37, 0.6, 9.94], [5.19, 1.54, 2.04], [13.22, 7.89, 6.63], [3.42, 11.1, 12.61], [0.17, 11.27, 7.94], [3.91, 11.29, 2.89], [0.63, 4.04, 11.55]], "Ga": [[8.46, 12.53, 10.44], [10.36, 9.24, 3.51], [12.76, 1.66, 1.69], [11.33, 4.6, 9.01], [6.06, 5.23, 1.9], [0.1, 7.94, 2.54], [7.83, 10.72, 4.89], [7.84, 5.64, 9.5], [6.82, 2.09, 8.84], [2.21, 9.25, 0.28], [0.29, 6.12, 12.83], [10.22, 13.05, 2.92], [6.24, 12.12, 7.67], [11.71, 10.79, 10.5], [11.11, 3.8, 5.62], [0.63, 8.88, 10.56], [7.44, 9.05, 9.58], [7.37, 0.89, 4.79], [12.41, 5.04, 2.52], [9.33, 3.0, 1.81], [5.8, 8.51, 2.11], [5.16, 11.26, 10.85], [10.66, 7.27, 11.23]], "S": [[8.15, 7.48, 8.25], [8.81, 1.37, 9.9], [7.81, 4.44, 0.57], [6.61, 6.85, 3.32], [3.52, 8.99, 2.27], [10.69, 5.46, 7.06], [6.29, 5.71, 11.17], [9.23, 9.06, 5.37], [0.33, 9.79, 1.36], [9.01, 12.73, 4.95], [8.96, 8.86, 11.49], [2.43, 0.03, 5.96], [9.85, 5.2, 10.69], [1.43, 2.58, 1.56], [11.49, 7.25, 3.3], [4.44, 12.63, 9.1], [10.16, 11.9, 11.93], [6.13, 8.43, 13.33], [11.45, 3.56, 1.02], [5.28, 9.19, 10.07], [8.73, 0.88, 1.65], [4.21, 5.4, 0.65], [12.78, 0.07, 0.03], [11.85, 8.55, 9.75], [8.14, 11.15, 8.65], [5.45, 0.16, 3.78], [7.31, 4.06, 7.99], [9.26, 4.11, 3.84], [13.01, 4.28, 4.49], [0.91, 5.96, 1.66], [12.06, 0.74, 3.62], [1.95, 7.64, 12.03], [11.72, 7.12, 13.15], [6.48, 0.82, 6.97], [0.39, 10.96, 11.32], [6.73, 12.57, 11.8], [0.03, 5.21, 9.66], [5.57, 3.48, 3.39], [6.95, 10.48, 2.72], [5.84, 10.83, 5.92]]}}, "density": {"method": "The volume that VASP's r²SCAN+rVV10 gave after the learned potential's quench.", "known_error": "It was about 4% under the measured density in 32 chalcogenide glasses and films.", "g_per_cm3": 3.89}, "thermal_conductivity": {"method": "Calculated by the harmonic theory of Allen and Feldman, in r²SCAN+rVV10 without spin, by our plane-wave PAW DFT code. That relaxed the cell's atoms again at its volume, to 0.003 eV/Å, and found its force constants by perturbation theory, at 420 eV and Γ. They were interpolated to 4×4×4 wavevectors, with the long-ranged forces of the Born charges. A mode's diffusivity sums its couplings to the others by the heat flux, and we gave that sum's delta function a Gaussian's standard deviation of 0.58 meV, which is four spacings of the lower half of the modes. The modes have Bose–Einstein statistics, and the structure is frozen at every temperature. Anharmonicity, the long free paths of sound waves, any electrons' heat and a film's interfaces are left out.", "known_error": "It usually reads low, and it failed its check on changes. For about 35 chalcogenide glasses and films at room temperature, it gave a median of about 0.75 of the measured value, and 0.6 to 1.15 for eight in ten. Most bulk selenides read about 0.7, as did Ge₂Sb₂Te₅, the best-measured film, while one laboratory's films and two Te-rich glasses mostly read high. It followed the changes among bulk Ge–Ga–Se glasses, but among like tellurides it did worse than assuming none. Other temperatures are unchecked, and many such glasses soften or crystallise below 600 K.", "at_300_k_w_per_m_k": 0.228, "along_x_y_and_z_at_300_k_w_per_m_k": [0.223, 0.252, 0.21], "by_temperature_w_per_m_k": {"100 K": 0.189, "150 K": 0.209, "200 K": 0.219, "250 K": 0.225, "300 K": 0.228, "400 K": 0.232, "500 K": 0.233, "600 K": 0.234}}, "dielectric_response": {"method": "Perturbation theory in r²SCAN+rVV10 by our DFT code, on one shifted k-point, with the ions' part from the harmonic modes at Γ. One soft mode can dominate that part in a cell.", "known_error": "These weren't checked against measurements, and defect levels in a quenched cell's gap can inflate them. In 99 chalcogenide cells the electronic constant was a median 6% above that of a method in VASP, and the static one 9%.", "electronic_dielectric_constant": 8.05, "static_dielectric_constant": 13.1, "mean_born_charges_e": {"As": 0.41, "Ga": 2.68, "S": -1.92}}, "run_times": ["r²SCAN+rVV10 relaxation, perturbation theory with a field and Allen–Feldman sums in our DFT code (100 atoms): 933 s on 16 vCPUs (AMD EPYC)."]}